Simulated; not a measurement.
{"formula": "SrY2Se4", "space_group": "Cmcm", "property": "band gap", "method": {"name": "HSE06, without phonons or spin–orbit coupling, but for the values that name the coupling", "program": "dft", "known_error": "In our tests on 150 semiconductors to which it gave 1 to 4 eV, HSE06 missed the measured gap by 0.3 eV on average, and was up to about 1 eV too narrow in ionic ones."}, "notes": ["HSE06's band edges were sought on its k-mesh, at points where the ground state's bands lie at or near their edges, and where its own levels pointed to a narrower gap. So a place that symmetry doesn't fix is usually taken from those bands, and is only rough.", "In our tests on 16 gaps under 4 eV, HSE06 with the coupling was 0.2 eV narrower than measured on average, and it can be 1 eV narrower in an ionic crystal.", "Coordinates of k are in the reciprocal axes of the conventional cell."], "caution": "The crystal's structure or ground state is in some doubt; see the notes after the results.", "values": {"band_gap_eV": 1.77, "gap_type": "indirect", "valence_top_at": "Γ", "conduction_bottom_at": "zone-boundary point k = (0, 1, 0)", "least_direct_gap_eV": 2.17, "least_direct_gap_at": "near k = (0, 0.74, 0)", "band_gap_with_spin_orbit_eV": 1.69}, "structure": {"cell": {"a": 4.111, "b": 13.48, "c": 13.97}, "sites": [["Sr", "4c", 0, 0.1124, 0.25], ["Y", "8f", 0, 0.3655, 0.0687], ["Se", "4a", 0, 0, 0], ["Se", "4c", 0, 0.4478, 0.25], ["Se", "8f", 0, 0.2712, 0.616]], "relaxed_in": "r²SCAN+rVV10", "starting_structure": "a calculated one from the Alexandria database"}, "ground_state": {"method": "r²SCAN+rVV10", "program": "dft", "energy_above_hull_meV_per_atom": 13, "band_gap_eV": 1.34, "magnetic_order": "none"}, "notes_on_the_results": {"notes": ["The gap with spin–orbit coupling is HSE06's, less the 0.08 eV that the coupling takes from the gap in r²SCAN on this structure.", "The remaining notes are on the crystal's structure and ground state.", "The crystal lies 13 meV per atom above another structure of this formula, one from the Materials Project in space group Pnma."]}, "run_times": {"this_property": ["HSE06 single point with band energies (14 atoms, 40 k-points, bands at 3 k-points): 47 s on 32 vCPUs (Intel Xeon).", "r²SCAN single point, 2 runs (14 atoms): 11 s (24 k-points) and 20 s (96 k-points) on 4 vCPUs (AMD EPYC).", "r²SCAN single point with band energies (14 atoms, 24 k-points, bands at 60 k-points): 13 s on 16 vCPUs (AMD EPYC).", "r²SCAN single point with band energies, 2 runs (14 atoms, 24 k-points): 15 s (bands at 10 k-points) and 16 s (bands at 20 k-points) on 4 vCPUs (AMD EPYC).", "r²SCAN+SOC single point with band energies (14 atoms, 24 k-points, with a search for the band edges over many further k-points): 23 s on 16 vCPUs (AMD EPYC).", "Together these used 39 vCPU-minutes.", "Of these, the runs added for a study of the band edges with spin–orbit coupling (methods run: r²SCAN, r²SCAN+SOC) used 14 vCPU-minutes.", "A calculation may also rest on runs that weren't added for it."]}}